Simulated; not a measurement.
{"formula": "La4ZnGa3", "space_group": "I4/mmm", "property": "optical response and colour of a metal", "method": {"name": "r²SCAN", "program": "dft", "known_error": "In our tests on 21 metals, its reflectance near 633 nm missed the measured one by 4 percentage points in the median, but by 19 to 28 in copper, TiN and AuAl₂, and in an earlier test by 38 in VN."}, "notes": ["The spectrum is that of independent particles, without local fields or spin–orbit coupling. The free electrons' damping isn't calculated, but taken as 0.1 eV. The transitions between bands are smeared by 0.1 eV, and their lifetimes, which would smooth peaks and dips, are left out.", "A reflectance is a flat surface's at normal incidence, and the colour is that of its mirror reflection in daylight. They and ε are means over polarisations. The film is free-standing and has that mean ε, and the sunlight is AM1.5G. The sphere is far smaller than the wavelength, and a value for a range is a mean over photon energy. The dip is the lowest clear local minimum from 390 to 750 nm, and its place is only rough.", "r²SCAN misplaces the f levels of La, so the transitions from or to them are unreliable.", "The lowest plasmon is taken as the first energy at which ε₁ rises through zero with an ε₂ under 2, or under 5 if that zero is sharp. The strongest peak of energy loss can lie far higher. Over 8 eV ε₁ often grazes zero, so the plasmon can be many eV wide, and another zero could have counted. Its energy hasn't been tested against measurement."], "values": {"unscreened_plasma_energy_of_free_electrons_eV": 2.91, "least_unscreened_plasma_energy_over_polarisations_eV": 2.84, "polarisation_of_plasmon_and_onset": "none, as they are those of the mean ε", "lowest_plasmon_eV": 12.34, "interband_onset_eV": null, "reflectance_percent": {"450 nm": 62, "550 nm": 63, "633 nm": 57, "650 nm": 58}, "permittivity_at_633_nm": {"ε1": -1.7, "ε2": 23}, "dip_in_reflectance": {"wavelength_nm": 620, "reflectance_percent": 57}, "interband_ε2": {"0.5 eV": 22, "0.75 eV": 24, "1 eV": 39, "1.25 eV": 43, "1.5 eV": 36, "2 eV": 24, "3 eV": 10, "5 eV": 7.1}, "plasmonic_quality_−ε1/ε2_at_633_nm": 0.07, "colour_CIELAB": {"L*": 83, "a*": -4, "b*": 0, "C*": 4}, "sunlight_absorbed_by_an_opaque_piece_percent": 39, "daylight_through_a_10_nm_film_percent": 18, "width_of_hyperbolic_range_eV": 0.0, "absorption_of_a_small_sphere_in_water_um2_per_um3": {"400 to 700 nm": 16, "700 to 1350 nm": 3.8}, "mean_interband_ε2_from_800_to_2500_nm": 34}, "structure": {"cell": {"a": 5.313, "c": 15.214}, "sites": [["La", "8g", 0, 0.5, 0.1251], ["Zn", "2a", 0, 0, 0], ["Ga", "2b", 0, 0, 0.5], ["Ga", "4e", 0, 0, 0.2478]], "relaxed_in": "r²SCAN", "starting_structure": "a calculated one from the Alexandria database"}, "ground_state": {"method": "r²SCAN", "program": "dft", "energy_above_hull_meV_per_atom": 50, "magnetic_order": "none"}, "notes_on_the_results": {"notes": ["The free electrons' plasma energy is 2.91 eV (2.8 across c and 3.1 along c). The mean ε₁ first rises through zero at 0.61 eV, but with an ε₂ of 21 that is too damped to count as a plasmon. The lowest zero that is sharp, or has little loss, is the plasmon at 12.34 eV.", "Up to 8 eV, the mean ε₂ of the transitions between bands has local peaks of 44 at 1.3 eV and 7.1 at 5.0 eV. It is already over 1 at 0.3 eV, the lowest energy that is looked at, so no onset is given. A clear window, in which it stays under 1 just above the plasmon, is looked for only where the plasmon lies under 5 eV.", "At 633 nm, depending on the polarisation, it reflects 58% across c and 56% along c, a contrast of 2 points.", "Between 0.5 and 5 eV, a small sphere of it in water absorbs with its most prominent peak at 4.40 eV, where its cross-section for each volume is 88 μm² per μm³ and ε is −2.2 + 5.0i for the polarisation that absorbs most. The sphere's plasmon needs ε₁ near −3.5 and a small ε₂.", "From 4.63 eV to 4.81 eV, ε₁ is negative for one polarisation and positive for another, and that is the widest of several such stretches. But to count as hyperbolic it has to be larger in size than ε₂ in both, and no such range is 0.05 eV wide. Within that stretch it comes nearest at 4.72 eV, where ε is −0.35 + 6.3i across c and 0.25 + 6.1i along c."]}, "run_times": {"this_property": ["r²SCAN single point with independent-particle optics (8 atoms, 256 k-points, 157 bands, k·p interpolation between the k-points): 95 s on 4 vCPUs (AMD EPYC)."]}}